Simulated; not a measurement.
{"formula": "Ti6GeSb2", "space_group": "P-62m", "property": "relaxed structure and formation energy", "method": {"name": "r²SCAN", "program": "dft", "known_error": "On compounds other than oxides and halides in our tests, it missed measured formation enthalpies by 0.06 eV per atom and volumes by 1.6% on average. Its competing phases and elements may have used any of our builds. Put on one zero, their energies agreed within 0.13 meV per atom in nine of ten, but about one magnetic run in fifty ended in another state."}, "notes": ["A learned potential took the relaxation's first steps, and DFT finished it. No distortion of lower symmetry was looked for, except any that an order of spins or orbitals brings, so the crystal may be unstable against one.", "The values with spin–orbit coupling rest on a further run, with no atom moved. All the others leave it out.", "The hull is built from a list of measured and predicted phases of these elements, in the same method. Most of those were relaxed by a learned potential and then loosely by DFT, which in a few left the potential's cell as it was.", "In our tests the cohesive energies of 22 transition metals missed by 0.4 eV per atom on average, and a compound carries its elements' errors in proportion.", "The states at the Fermi level are averaged over about 0.1 eV.", "A label such as Ti1 counts that element's sites, in the structure's order.", "The formation energy is relative to ω-Ti (lower in r²SCAN than its usual form), diamond Ge and rhombohedral Sb.", "Our list of phases has no other structure of this formula, so none was compared."], "structure": {"cell": {"a": 7.076, "c": 3.731}, "sites": [["Ti", "3f", 0.3925, 0, 0], ["Ti", "3g", 0.7592, 0, 0.5], ["Ge", "1a", 0, 0, 0], ["Sb", "2d", "1/3", "2/3", 0.5]], "relaxed_in": "r²SCAN", "before_relaxation": {"source": "a calculated one from the Open Quantum Materials Database", "space_group": "P-62m", "cell": {"a": 7.089, "c": 3.738}, "sites": [["Ti", "3f", 0.3919, 0, 0], ["Ti", "3g", 0.7597, 0, 0.5], ["Ge", "1a", 0, 0, 0], ["Sb", "2d", "1/3", "2/3", 0.5]]}}, "values": {"formation_energy_eV_per_atom": -0.607, "energy_above_hull_meV_per_atom": 0, "cohesive_energy_eV_per_atom": 4.73, "band_gap_eV": 0.0, "states_at_fermi_level_per_eV_per_atom": 0.37, "unenhanced_sommerfeld_coefficient_mJ_per_K2_per_mol_of_atoms": 0.88, "density_g_per_cm3": 6.19, "volume_Å3_per_atom": 17.98, "magnetic_order": "none", "formation_energy_with_spin_orbit_eV_per_atom": -0.607, "band_gap_with_spin_orbit_eV": 0.0, "states_at_fermi_level_with_spin_orbit_per_eV_per_atom": 0.38, "dimensions_of_bonding": 3, "is_polar": false, "nearest_neighbours_Å": {"Ti–Ge": 2.53, "Ti–Sb": 2.75}, "neighbours": {"Ti1": "1 Ge at 2.78 Å, 4 Sb at 2.87 Å and 6 Ti (4 at 3.06 and 2 at 3.20 Å)", "Ti2": "2 Ge at 2.53 Å, 2 Sb at 2.75 Å and 8 Ti (2 at 2.95, 4 at 3.06 and 2 at 3.20 Å)", "Ge": "9 Ti (6 at 2.53 and 3 at 2.78 Å) [tricapped trigonal prism]", "Sb": "9 Ti (3 at 2.75 and 6 at 2.87 Å)"}, "shortest_distances_of_other_pairs_Å": {"Ge–Ge": 3.73, "Sb–Sb": 3.73}, "lowest_mixture_of_other_formulas": [{"formula": "Ti5GeSb2", "space_group": "I4/mcm", "share_of_atoms": 0.556, "formation_energy_eV_per_atom": -0.657, "structure_is_from": "OQMD"}, {"formula": "Ti3Sb", "space_group": "Pm-3n", "share_of_atoms": 0.333, "formation_energy_eV_per_atom": -0.444, "structure_is_from": "the Materials Project"}, {"formula": "Ti5Ge3", "space_group": "P6_3/mcm", "share_of_atoms": 0.111, "formation_energy_eV_per_atom": -0.75, "structure_is_from": "the Materials Project"}], "energy_above_that_mixture_meV_per_atom": -11}, "notes_on_the_results": {"notes": ["The relaxed crystal is itself among the listed phases, one from OQMD.", "No lower state came from starting with parallel spins."]}, "run_times": {"relaxation_and_ground_state": ["The learned potential PET-MAD, first guess at the structure, which DFT may not use (9 atoms): 12 s on 4 vCPUs (Intel Xeon).", "r²SCAN single point, 5 runs (9 atoms): from 11 s (250 k-points, light settings) to 21 s (637 k-points) on 4 vCPUs (AMD EPYC), summing to 91 s.", "r²SCAN relaxation (9 atoms, 270 k-points, 6 steps): 31 s on 4 vCPUs (AMD EPYC).", "r²SCAN single point with band energies (9 atoms, 396 k-points, bands at 148 k-points): 12 s on 16 vCPUs (AMD EPYC).", "r²SCAN single point with density of states (9 atoms, 128 k-points, 1,024-point k-mesh for the density of states): 19 s on 4 vCPUs (AMD EPYC).", "r²SCAN+SOC single point with density of states (9 atoms, 128 k-points, 1,024-point k-mesh for the density of states): 24 s on 16 vCPUs (AMD EPYC).", "Together these used 20 vCPU-minutes."]}}